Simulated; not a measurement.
{"formula": "Cs2Li2CeO4", "space_group": "C2/m", "property": "spin–orbit splittings at the band edges", "method": {"name": "r²SCAN with spin–orbit coupling", "program": "dft", "known_error": "In our tests on 11 semiconductors with no atom heavier than tellurium, r²SCAN's split-off energies were typically 5% under the measured ones (in Carrier and Wei, arXiv:cond-mat/0403409), while its gaps are usually too narrow, and its spin splittings have had only one test against measurement (Sakano et al., arXiv:1205.3005)."}, "notes": ["The bands, and so the gap, were made self-consistent with spin–orbit coupling, with no atom moved.", "The crystal has an inversion, which with time reversal keeps every level twofold, so no band's spins are split.", "Coordinates of k are in the reciprocal axes of the conventional cell.", "The remaining notes are on the crystal's structure and ground state.", "The gap in r²SCAN is typically 20 to 30% too narrow, by our tests."], "values": {"r²SCAN_gap_without_the_coupling_eV": 2.5, "r²SCAN_gap_with_the_coupling_eV": 2.43, "valence_top_at": "zone-boundary point k = (0, 0, 0.5)", "conduction_bottom_at": "Γ", "valence_spin_splitting_meV": 0, "valence_spin_splitting_coefficient_α_eV_Å": 0, "conduction_spin_splitting_meV": 0, "conduction_spin_splitting_coefficient_α_eV_Å": 0}, "structure": {"cell": {"a": 12.782, "b": 3.612, "c": 6.92, "beta": 109.87}, "sites": [["Cs", "4i", 0.1454, 0, 0.5805], ["Li", "4i", 0.3188, 0, 0.0176], ["Ce", "2a", 0, 0, 0], ["O", "4i", 0.1861, 0, 0.1081], ["O", "4i", 0.4799, 0, 0.1949]], "relaxed_in": "r²SCAN", "starting_structure": "a calculated one from the Alexandria database"}, "ground_state": {"method": "r²SCAN", "program": "dft", "energy_above_hull_meV_per_atom": 0, "magnetic_order": "none"}, "notes_on_the_results": {"notes": ["Without the coupling, neither edge is a threefold level that lies clear of the other bands, so no split-off energy is given."]}, "run_times": {"this_property": ["r²SCAN+SOC single point with band energies (9 atoms, 80 k-points, with a search for the band edges over many further k-points): 10 s on 16 vCPUs (AMD EPYC)."]}}